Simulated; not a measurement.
{"formula": "LaYCu2Ge2", "space_group": "P-3m1", "property": "orbital make-up of the electronic states", "method": {"name": "r²SCAN, with Löwdin's projections of the states", "program": "our DFT code", "known_error": "In our tests on 61 crystals, our DFT code and VASP agreed within 0.05 eV on a centre and 1 point on a share nine times in ten, but another choice of orbitals often changes a share by 10 to 60% of itself, and typically moves a centre by 0.1 eV, or by 0.3 for an early metal's d and 0.7 for a metal's p."}, "notes": ["Our DFT code projects the states on free atoms' orbitals, made orthogonal by Löwdin's method, and our own script averages over energy, so counts and shares are approximate.", "A shell's centre is the mean energy of the middle 80% of its filled states, over all its element's atoms, and its marks are the means around their 10% and 90% points. Its count includes its share of the bonds, so a formally empty shell has one too.", "Energies are from the Fermi level, and states are counted down to −12 eV, or −17 for La 5d, Y 4d, Ge 4s and Ge 4p. A shell may have gaps between its marks, so its centre is a mean and needn't be a level. Weight in a distant band can pull a mark far out, and the centre too.", "Densities of states are of both spins, and are converged to about 5%, except beside narrow peaks and in dips. Those at the Fermi level are averaged over about 0.1 eV, so beside a steep edge they take in its tail.", "The rest of the states lies in shells that aren't named, such as most elements' outer s, or in no orbital, as between the atoms. Most metals' empty p shells aren't projected on, so their neighbours' counts and shares take in part of that weight.", "The d shells of La and Y are wide enough to take in part of the neighbours' states, so their weight in the filled states and at the Fermi level can be too high.", "The f shell of La is empty in the free atom, so its count is mixed in from other states, and its weight in the filled states and at the Fermi level depends much on the projection."], "structure": {"cell": {"a": 4.245, "c": 7.882}, "sites": [["La", "1a", 0, 0, 0], ["Y", "1b", 0, 0, 0.5], ["Cu", "2d", "1/3", "2/3", 0.2737], ["Ge", "2d", "1/3", "2/3", 0.7367]], "relaxed_in": "r²SCAN", "starting_structure": "a calculated one from the Alexandria database"}, "values": {"filled_shells": {"La 5d": {"electrons_per_atom": 2.1, "centre_eV": -2.51, "lower_mark_eV": -7.3, "upper_mark_eV": -0.6}, "La 4f": {"electrons_per_atom": 0.2, "centre_eV": -1.75, "lower_mark_eV": -4.7, "upper_mark_eV": -0.5}, "Y 4d": {"electrons_per_atom": 2.0, "centre_eV": -2.77, "lower_mark_eV": -7.5, "upper_mark_eV": -0.7}, "Cu 3d": {"electrons_per_atom": 9.7, "centre_eV": -3.41, "lower_mark_eV": -4.0, "upper_mark_eV": -2.5}, "Ge 4s": {"electrons_per_atom": 1.4, "centre_eV": -8.79, "lower_mark_eV": -9.5, "upper_mark_eV": -5.3}, "Ge 4p": {"electrons_per_atom": 3.4, "centre_eV": -2.46, "lower_mark_eV": -4.7, "upper_mark_eV": -0.8}}, "states_at_the_fermi_level_per_eV_per_atom": 0.25, "mean_states_per_eV_per_atom_in_ranges_from_the_fermi_level": {"−1.5 to 0 eV": 0.57, "−0.3 to 0 eV": 0.14, "0 to 0.3 eV": 0.42, "0 to 1.5 eV": 0.44}, "shares_at_the_fermi_level_percent": {"La 5d": 46, "Y 4d": 17, "Ge 4p": 16, "Cu 3d": 9, "La 4f": 2, "the rest": 9}, "states_at_the_fermi_level_per_eV_per_atom_of_its_element": {"La 5d": 0.68, "La 4f": 0.029, "Y 4d": 0.25, "Cu 3d": 0.067, "Ge 4s": 0.003, "Ge 4p": 0.12}}, "ground_state": {"method": "r²SCAN", "program": "our DFT code", "energy_above_hull_meV_per_atom": 0, "magnetic_order": "none"}, "notes_on_the_results": {"notes": ["Within 1.5 eV of the Fermi level the density of states, per eV and atom and averaged over about 0.1 eV, is highest (0.98) at −1.20 eV. It stays above half of that from −2.28 to −0.58 eV, which reaches beyond those 1.5 eV. Within 1.5 eV of the Fermi level it is lowest (0.11) at −0.20 eV."]}, "run_times": {"this_property": ["Our DFT code, r²SCAN single point with density of states (6 atoms, 500 k-points, 2,916-point k-mesh for the density of states): 14 s on 16 vCPUs (AMD EPYC)."]}}